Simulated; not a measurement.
{"formula": "TaCoRhPd", "space_group": "Pmmm", "property": "magnetic ground state among collinear orders", "method": {"name": "r²SCAN", "program": "dft", "known_error": "On metals of V to Ni other than oxides and halides in our tests, it told rightly whether a magnet has a net moment or is an antiferromagnet in 82 of 96, made strong magnets' net moments 14% too large on average, and gave moments to 13 of 22 that have no magnetic order. Its competing phases and elements may have used any of our builds. Put on one zero, their energies agreed within 0.13 meV per atom in nine of ten, but about one magnetic run in fifty ended in another state."}, "notes": ["The moments are spins alone, and a site's is that within a sphere whose radius is about 0.4 of its atom's shortest bond.", "The values with spin–orbit coupling rest on a further run, with no atom moved and the spins started along c. All the others leave it out.", "r²SCAN puts the magnetic metals Cr, Fe and Co too low in energy beside many of their compounds, so one that has been made can seem unstable, most of all where that element is among its competing phases.", "Plain r²SCAN's moments in the antiferromagnetic metals that we tested were about right where the measured ones are large, but 1 to 2 μB too high where those are about 2 μB or less. Plain r²SCAN also gives moments, small or large, to many metals that have no magnetic order."], "caution": "Some of these results are doubtful; see the notes after them.", "structure": {"cell": {"a": 3.743, "b": 3.822, "c": 3.918}, "sites": [["Ta", "1a", 0, 0, 0], ["Co", "1d", 0.5, 0, 0.5], ["Rh", "1f", 0.5, 0.5, 0], ["Pd", "1g", 0, 0.5, 0.5]], "relaxed_in": "r²SCAN", "starting_structure": "a calculated one from the Alexandria database"}, "values": {"magnetic_order": "antiferromagnetic", "kind_of_order_is_decided_in_this_method": true, "net_moment_μB_per_formula_unit": 0.0, "site_moments_μB": {"Ta": [0.06, -0.06], "Co": [1.53, -1.53]}, "with_spin_orbit": {"sizes_of_spin_moments_μB": {"Co": 1.53}}, "without_it_on_the_same_k_points": {"sizes_of_spin_moments_μB": {"Co": 1.53}}, "list_of_orders": [{"order": "the ground state's order (spins opposed in none of the Co–Co pairs at 3.73 Å, all at 3.83 Å and none at 3.90 Å)", "energy_meV_per_magnetic_atom": -11.0}, {"order": "spins opposed in none of the Co–Co pairs at 3.73 Å, half at 3.83 Å and none at 3.90 Å", "energy_meV_per_magnetic_atom": -2.5}, {"order": "parallel spins", "energy_meV_per_magnetic_atom": 0}, {"order": "spins opposed in none of the Co–Co pairs at 3.73 Å, all at 3.83 Å and all at 3.90 Å", "energy_meV_per_magnetic_atom": 44}, {"order": "spins opposed in all of the Co–Co pairs at 3.73 Å, all at 3.83 Å and none at 3.90 Å", "energy_meV_per_magnetic_atom": 59}]}, "ground_state": {"method": "r²SCAN", "program": "dft", "energy_above_hull_meV_per_atom": 50}, "notes_on_the_results": {"notes": ["By their coarse meshes of k-points, the list's energies can be several meV off.", "Spins are parallel out to 3.74 Å, and opposed in all of the Co–Co pairs at 3.82 Å and in none at 3.92 Å. The spins form alternating (010) layers, 3.8 Å apart.", "This is the lowest state found from ten collinear starts. The list's distances and energies, per Co, are from rougher runs with fewer k-points, on the structure relaxed from parallel spins. With the two compared states relaxed and with the full k-points, this state lies 12.4 meV per Co below parallel spins. The list leaves out further states, from +75 up."]}}